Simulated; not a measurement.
{"formula": "Ba2CaAl2Ge2", "space_group": "Immm", "property": "electric field gradients and quadrupole couplings", "method": {"name": "r²SCAN", "program": "dft", "known_error": "In our tests on 74 crystals, 83 quadrupole couplings of various elements lay typically 10% from the measured ones, and within 25% four times in five, though small ones can be far off."}, "notes": ["The gradients are for atoms at rest. Vzz is the tensor's principal value of largest size. A coupling is the size of eQVzz/h, for the isotope's tabulated quadrupole moment Q (Stone, IAEA, INDC(NDS)-0833, 2021)."], "caution": "Some of these results are doubtful; see the notes after them.", "values": {"sites": {"Ba": {"Vzz_1e21_V_per_m2": -2.07, "asymmetry": 0.41, "isotope": "137Ba", "quadrupole_coupling_size_MHz": 11.8, "highest_NQR_line_MHz": 6.07}, "Ca": {"Vzz_1e21_V_per_m2": -1.14, "asymmetry": 0.67, "isotope": "43Ca", "quadrupole_coupling_size_MHz": 1.13, "highest_NQR_line_MHz": 0.23}, "Al": {"Vzz_1e21_V_per_m2": -1.85, "asymmetry": 0.78, "Vzz_axis": "along c (towards a neighbouring Al)", "isotope": "27Al", "quadrupole_coupling_size_MHz": 6.55, "highest_NQR_line_MHz": 1.8}, "Ge": {"Vzz_1e21_V_per_m2": 1.43, "asymmetry": 0.92, "isotope": "73Ge", "quadrupole_coupling_size_MHz": 6.76, "highest_NQR_line_MHz": 1.05}}}, "structure": {"cell": {"a": 4.256, "b": 4.875, "c": 20.006}, "sites": [["Ba", "4i", 0, 0, 0.183], ["Ca", "2b", 0, 0.5, 0.5], ["Al", "4j", 0.5, 0, 0.4378], ["Ge", "4i", 0, 0, 0.3689]], "relaxed_in": "r²SCAN", "starting_structure": "a calculated one from the Open Quantum Materials Database"}, "ground_state": {"method": "r²SCAN", "program": "dft", "energy_above_hull_meV_per_atom": 33, "magnetic_order": "none"}, "notes_on_the_results": {"notes": ["By Löwdin's projections, Al's p orbital along the axis of Vzz holds 0.78 electrons, and the two across it 0.75 each on average. These counts move charge from anions to cations, so they compare only between sites with like neighbours, and to about 0.03 electron. In our tests an imbalance of under 0.2 electron followed the gradient poorly.", "At Ba, Ca and Ge, a coarser mesh of k-points may change the gradient by up to a quarter, or by 0.04 × 10²¹ V/m² where it is small.", "Where the asymmetry is near 1, Vzz's sign and axis say little."]}, "run_times": {"this_property": ["r²SCAN single point with electric field gradients, 2 runs (7 atoms): 9 s (1,125 k-points) and 15 s (1,920 k-points) on 16 vCPUs (AMD EPYC).", "r²SCAN single point (7 atoms, 480 k-points): 16 s on 4 vCPUs (AMD EPYC).", "Together these used 7.5 vCPU-minutes."]}}